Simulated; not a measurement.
{"material": "amorphous Al₅₁Ta₂₅Zr₂₄ oxide", "family": "amorphous high-κ oxides", "design": {"base": "Al", "second": "Zr", "second_percent": 24, "third": "Ta", "third_percent": 25, "fourth": null, "fourth_percent": 0, "nitrogen": 0}, "nominal_atomic_percent": {"Al": 17.77, "O": 65.16, "Ta": 8.71, "Zr": 8.36}, "method": "One cell of this glass, which learned potentials quenched from the melt and DFT then relaxed. One cell's values scatter about the glass's. Springs kept the hot anions from pairing. So fast a quench leaves more disorder than a real glass has, and the composition may really crystallise or unmix. VASP then calculated the cells in r²SCAN+rVV10 at one k-point, without spin. A cell counts as relaxed if no force is over 0.15 eV/Å. A learned potential proposes how the ions follow a strain or a field, and directions in which it slides are pinned. That can leave one cell's modulus a fifth too high. The moduli are Voigt's averages, an upper bound. Neighbours are counted within 1.32 times the cation's usual distance to its three nearest anions, and their means are over the cations. The mean bond length averages each kind of bond's median. The formation energy is from the elements' crystals and molecules, whose runs had their own cutoff and k-meshes, with no correction. The electrons' responses are plain r²SCAN's. The spectrum is of independent electrons on a finer mesh, with the empty bands raised by HSE06's shift. Tauc's line is fitted where α is 30,000 to 200,000 per cm, and no gap is given where it ends well below the cells' lowest transitions. The index is at 633 nm, from ε∞ in a finite field, with that spectrum's dispersion.", "check_against_measurements": {"summary": "Against measurements on dense films and bulk glasses of oxides and oxynitrides, this method's mean error, and its root-mean-square error in a change, were: density 1% low and 5% (45 cases); Young's modulus 18% low and 21% (29 cases); index 1% high and 3% (34 cases); dielectric constant κ 3% low and 37% (76 cases); Tauc gap 13% low and 23% (31 cases, and 1 with no value). Over amorphous materials of all sorts, they were 1% high and 2% for 50 bond lengths, and 1% high and 13% for 53 coordination numbers. No formation energy or thermal conductivity was compared.", "properties": {"density": {"bar": "met", "least_change_taken_as_resolved": "12%"}, "Young's modulus": {"bar": "missed, with an error in a change of 21% (23% among films), against a bar of 11% and 64% for predicting no change", "least_change_taken_as_resolved": "26%"}, "refractive index": {"bar": "missed, with an error in a change of 4.1% among films, against a bar of 3.5% and 19% for predicting no change", "least_change_taken_as_resolved": "7%"}, "dielectric constant κ": {"bar": "missed, with an error in a change of 37% (45% among films), against a bar of 15% and 90% for predicting no change", "least_change_taken_as_resolved": "57%"}, "Tauc gap": {"bar": "missed, with an error in a change of 23%, against a bar of 9% and 39% for predicting no change", "least_change_taken_as_resolved": "26%"}, "mean bond length": {"bar": "missed, with an error in a change of 2.7% among films, against a bar of 2% and 22% for predicting no change", "least_change_taken_as_resolved": "4%"}, "mean coordination number": {"bar": "missed, with an error in a change of 13% (15% among films), against a bar of 10% and 69% for predicting no change", "least_change_taken_as_resolved": "17%"}}}, "atoms_in_the_cell": {"Al": 17, "O": 64, "Ta": 9, "Zr": 8}, "density_g_per_cm3": 5.525, "youngs_modulus_gpa": 151.512, "mean_coordination": 5.471, "mean_bond_length_angstrom": 1.955, "formation_energy_ev_per_atom": -3.283, "bulk_modulus_gpa": 127.044, "shear_modulus_gpa": 58.219, "failures": [], "structure_from_the_learned_potential": {"cubic_cell_side_angstrom": 10.514, "positions_angstrom": {"Al": [[7.544, 8.984, 8.072], [3.595, 2.784, 10.308], [8.88, 3.557, 5.443], [1.775, 5.147, 9.852], [3.793, 8.158, 2.154], [0.521, 4.712, 3.897], [10.032, 0.029, 8.649], [0.831, 2.48, 10.396], [6.677, 6.892, 1.322], [9.799, 1.761, 3.101], [6.141, 1.876, 0.462], [2.267, 2.364, 2.762], [8.644, 1.006, 0.82], [8.674, 2.741, 8.889], [5.187, 7.192, 6.972], [3.317, 10.226, 3.737], [5.977, 4.325, 1.662]], "O": [[5.295, 5.91, 5.739], [0.156, 8.453, 1.834], [6.955, 7.672, 6.988], [0.997, 1.351, 3.457], [1.44, 4.769, 8.142], [3.639, 6.65, 2.988], [6.662, 5.077, 8.202], [9.587, 3.544, 3.446], [2.1, 3.969, 3.497], [4.715, 9.358, 3.194], [3.293, 8.85, 0.435], [10.194, 1.795, 9.127], [2.327, 8.91, 3.081], [4.393, 6.838, 8.56], [3.682, 1.407, 3.236], [6.17, 9.334, 9.095], [4.55, 4.02, 7.985], [4.573, 3.301, 5.446], [9.197, 10.229, 10.317], [5.434, 3.485, 0.039], [0.673, 4.206, 0.243], [7.539, 5.236, 1.741], [1.457, 6.492, 4.715], [6.264, 0.545, 4.084], [4.367, 8.529, 6.271], [4.564, 1.188, 10.335], [2.856, 0.018, 5.42], [9.558, 1.518, 5.109], [0.688, 9.256, 9.476], [9.788, 6.289, 7.343], [9.956, 2.221, 1.222], [6.004, 0.234, 6.772], [9.564, 6.44, 0.123], [8.759, 8.122, 8.997], [10.479, 4.498, 5.583], [2.669, 4.897, 6.138], [9.468, 7.302, 4.375], [5.209, 5.8, 0.969], [1.643, 2.364, 6.084], [6.793, 6.611, 9.994], [0.106, 5.805, 2.572], [6.669, 7.34, 3.251], [0.405, 9.469, 4.693], [3.786, 1.593, 7.319], [7.162, 2.662, 5.079], [3.637, 9.693, 8.661], [6.387, 0.147, 1.061], [8.278, 3.049, 7.201], [7.993, 8.284, 1.366], [1.793, 6.837, 10.179], [7.801, 5.069, 5.46], [1.812, 7.513, 7.489], [8.533, 10.352, 7.539], [8.596, 0.535, 2.542], [2.307, 2.28, 1.009], [0.61, 0.087, 7.224], [6.535, 2.621, 2.053], [8.784, 4.248, 9.768], [3.383, 4.624, 10.173], [5.49, 8.332, 1.195], [7.651, 1.852, 10.073], [4.924, 4.219, 3.072], [2.259, 2.575, 9.084], [7.757, 9.253, 4.774]], "Ta": [[2.245, 8.297, 9.173], [5.002, 9.754, 10.419], [0.968, 5.935, 6.648], [2.853, 3.27, 7.3], [9.534, 8.349, 0.347], [0.877, 0.7, 5.541], [5.184, 5.402, 9.547], [4.203, 10.314, 6.911], [0.592, 7.94, 3.626]], "Zr": [[8.416, 6.029, 8.855], [6.196, 4.087, 6.469], [7.682, 0.544, 5.641], [3.678, 5.272, 4.3], [9.481, 4.656, 1.357], [6.761, 9.478, 2.856], [5.478, 2.354, 3.836], [7.621, 7.067, 4.964]]}}, "structure_relaxed_by_dft": {"cubic_cell_side_angstrom": 10.49, "positions_angstrom": {"Al": [[7.523, 8.968, 8.045], [3.577, 2.787, 10.284], [8.871, 3.539, 5.421], [1.755, 5.149, 9.841], [3.799, 8.132, 2.142], [0.532, 4.727, 3.895], [10.009, 0.031, 8.633], [0.821, 2.46, 10.382], [6.67, 6.886, 1.318], [9.774, 1.755, 3.097], [6.119, 1.878, 0.449], [2.26, 2.357, 2.763], [8.579, 0.985, 0.837], [8.653, 2.727, 8.865], [5.153, 7.183, 6.944], [3.313, 10.209, 3.712], [5.963, 4.323, 1.658]], "O": [[5.282, 5.894, 5.729], [0.152, 8.455, 1.829], [6.919, 7.647, 6.987], [0.995, 1.334, 3.443], [1.415, 4.765, 8.133], [3.623, 6.635, 2.984], [6.653, 5.053, 8.189], [9.569, 3.544, 3.432], [2.097, 3.953, 3.497], [4.705, 9.349, 3.163], [3.286, 8.823, 0.439], [10.175, 1.794, 9.105], [2.325, 8.886, 3.074], [4.354, 6.828, 8.53], [3.683, 1.408, 3.214], [6.17, 9.314, 9.088], [4.548, 3.995, 7.974], [4.573, 3.286, 5.435], [9.166, 10.211, 10.296], [5.417, 3.488, 0.038], [0.674, 4.188, 0.255], [7.523, 5.235, 1.727], [1.457, 6.43, 4.692], [6.231, 0.529, 4.109], [4.339, 8.516, 6.232], [4.543, 1.195, 10.322], [2.854, 0.034, 5.39], [9.547, 1.532, 5.101], [0.685, 9.247, 9.458], [9.74, 6.287, 7.307], [9.911, 2.201, 1.223], [6.012, 0.214, 6.782], [9.541, 6.414, 0.116], [8.743, 8.101, 8.961], [10.458, 4.478, 5.574], [2.68, 4.903, 6.152], [9.464, 7.276, 4.373], [5.188, 5.795, 0.968], [1.646, 2.362, 6.068], [6.771, 6.601, 9.964], [0.118, 5.812, 2.556], [6.664, 7.32, 3.245], [0.404, 9.435, 4.687], [3.783, 1.588, 7.3], [7.163, 2.656, 5.052], [3.634, 9.673, 8.651], [6.398, 0.154, 1.055], [8.257, 3.033, 7.179], [7.982, 8.272, 1.354], [1.763, 6.836, 10.167], [7.791, 5.052, 5.444], [1.787, 7.517, 7.459], [8.517, 10.336, 7.523], [8.567, 0.525, 2.567], [2.295, 2.272, 1.011], [0.611, 0.083, 7.215], [6.537, 2.615, 2.039], [8.766, 4.227, 9.749], [3.364, 4.62, 10.148], [5.487, 8.311, 1.19], [7.624, 1.843, 10.035], [4.927, 4.214, 3.076], [2.242, 2.565, 9.063], [7.743, 9.222, 4.785]], "Ta": [[2.243, 8.281, 9.145], [4.99, 9.737, 10.399], [0.954, 5.925, 6.632], [2.828, 3.267, 7.29], [9.524, 8.33, 0.324], [0.882, 0.679, 5.522], [5.173, 5.395, 9.518], [4.2, 10.299, 6.891], [0.61, 7.904, 3.592]], "Zr": [[8.401, 6.011, 8.834], [6.193, 4.07, 6.455], [7.677, 0.555, 5.633], [3.671, 5.257, 4.297], [9.46, 4.637, 1.357], [6.763, 9.45, 2.861], [5.477, 2.343, 3.824], [7.618, 7.056, 4.968]]}}, "run_times": ["melt and quench on the learned potential PET-MAD-S 1.6 (with VASP's single points, to correct its pressure), 6 runs (97 to 100 atoms): 5,666 to 6,826 s each on 4 vCPUs (AMD EPYC).", "r²SCAN+rVV10 relaxation in VASP, 6 runs (97 to 100 atoms): 208 to 1,193 s each on 16 vCPUs (AMD EPYC, Intel Xeon).", "r²SCAN response to a field in VASP, 4 runs (97 to 100 atoms): 681 to 1,094 s each on 16 vCPUs (AMD EPYC, Intel Xeon).", "r²SCAN+rVV10 force constants in VASP, 4 runs (97 to 100 atoms): 351 to 567 s each on 16 vCPUs (AMD EPYC).", "r²SCAN+rVV10 elastic constants in VASP, 6 runs (97 to 100 atoms): 543 to 970 s each on 16 vCPUs (AMD EPYC, Intel Xeon).", "HSE06 levels in VASP, 4 runs (97 to 100 atoms): 129 to 170 s each on 16 vCPUs (Intel Xeon).", "r²SCAN optical spectrum in VASP, 4 runs (97 to 100 atoms): 385 to 429 s each on 16 vCPUs (AMD EPYC, Intel Xeon)."]}